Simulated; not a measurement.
{"formula": "CuSiAsS", "space_group": "R3m", "property": "large polarons", "method": {"name": "r²SCAN, by Fröhlich's model and Feynman's solution of it, from the band masses, the Born charges and the vibrations at Γ", "program": "dft", "known_error": "In our tests on six simple semiconductors and halides, the electrons' coupling lay within 20% of the value that follows from measurements in five (listed by Devreese, arXiv:cond-mat/0004497) and was half of it in CuCl (whose measured phonon we took from memory), and holes, edges of d or f bands and compounds of Pb, Bi or Po weren't tested."}, "notes": ["Spin–orbit coupling is left out. Where the edge is made of the p, d or f levels of As, it can change a mass severalfold, and the other values change with the mass.", "Masses are in electron masses, at the polar phonons' energy from each band edge, and α is the Fröhlich coupling. The model leaves out short-range forces, which can trap a carrier whatever its α.", "Here k is in the reciprocal vectors of the cell that is given.", "The remaining notes are on the crystal's structure and ground state.", "r²SCAN puts Cu's and Ag's filled d levels too high, so such a compound's gap is typically 0.6 to 1.1 eV too narrow, and can close."], "caution": "Some of these results are doubtful; see the notes after them.", "structure": {"cell": {"a": 3.774, "c": 18.503}, "sites": [["Cu", "3a", 0, 0, 0], ["Si", "3a", 0, 0, 0.4824], ["As", "3a", 0, 0, 0.8708], ["S", "3a", 0, 0, 0.3686]], "relaxed_in": "r²SCAN", "starting_structure": "a guess, made by putting other elements into another crystal's structure, and relaxing or resizing it with learned potentials"}, "values": {"electron_frohlich_coupling": 0.112, "electron_polaron_binding_meV": 4.9, "electron_polaron_mass_m_e": 0.27, "hole_frohlich_coupling": 0.149, "hole_polaron_binding_meV": 6.6, "hole_polaron_mass_m_e": 0.61, "mean_longitudinal_polar_phonon_meV": 43}, "ground_state": {"method": "r²SCAN", "program": "dft", "energy_above_hull_meV_per_atom": 0, "magnetic_order": "none"}, "notes_on_the_results": {"notes": ["ε∞ is 10.31 and ε₀ is 11.6, and 1/ε∞ − 1/ε₀, as a mean over directions, is 0.0106. The longitudinal polar modes that screen most lie between 33 and 71 meV.", "Electrons, at the zone-boundary point k = (0, 0.5, 1): the conductivity mass is 0.26, and α uses ⟨√m⟩² = 0.34. Summed over the polar modes, α is 0.11, and with a mean phonon of 44 meV the length √(ħ/2mω) is 16.1 Å. The polaron is bound by 4.9 meV, and its mass is 0.27. With the band's anisotropy, the coupling is taken to add to the polaron's mass as α = 0.15 would in a round band. By direction and band, the masses run from about 0.12 to 1.4 or more, so one mass stands for them only roughly.", "Holes, at Γ: the conductivity mass is 0.59, and α uses ⟨√m⟩² = 0.62, over 2 bands. Summed over the polar modes, α is 0.15, and with a mean phonon of 44 meV the length √(ħ/2mω) is 11.8 Å. The polaron is bound by 6.6 meV, and its mass is 0.61. With the band's anisotropy, the coupling is taken to add to the polaron's mass as α = 0.16 would in a round band. By direction and band, the masses run from about 0.19 to 2.4 or more, so one mass stands for them only roughly.", "With so narrow a calculated gap, ε∞ and a light band's mass can be far off, and the polarons' values with them."]}, "run_times": {"this_property": ["r²SCAN DFPT Γ-point phonons, permittivity and Born charges with their ground state (4 atoms, 500 k-points, 500-point k-mesh for the density and further k-points of its own for the field's response): 28 s on 16 vCPUs (AMD EPYC).", "r²SCAN single point with band energies, 2 runs (4 atoms, 256 k-points): 5 s (bands at 56 k-points) and 6 s (bands at 98 k-points) on 4 vCPUs (AMD EPYC).", "Together these used 8.2 vCPU-minutes."]}}